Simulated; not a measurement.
{"formula": "SnF3", "space_group": "Fm-3m", "property": "elastic stiffness", "method": {"name": "r²SCAN, from the stresses under strains of about 1% with the atoms relaxed, at 0 K", "program": "dft", "known_error": "In our tests of r²SCAN on semiconductors and insulators without moments, the bulk modulus was typically 6% from the measured one (167 crystals), and the shear modulus 4%, mostly too high (57)."}, "notes": ["The constants are the independent ones, in Voigt's notation.", "The first three moduli are a polycrystal's, as Hill's means of Reuss's and Voigt's bounds, and they give the sound speeds and the Debye temperature. The hydrostatic bulk modulus is a single crystal's, in the limit of zero pressure. The minimum conductivity is Cahill's estimate of what vibrations alone would carry in the same solid fully disordered, at high temperature, and isn't the crystal's.", "An elastically stable crystal can still have unstable vibrations.", "The values leave out spin–orbit coupling.", "The remaining notes are on the crystal's structure and ground state.", "A real form can lie above another if it is made at high pressure or temperature. DFT can also misrank two forms, as r²SCAN puts rutile above anatase, and hcp Co above bcc.", "The gap of a halide in r²SCAN is typically 25 to 35% too narrow, by our tests."], "caution": "Some of these results are doubtful; see the notes after them.", "structure": {"cell": {"a": 8.703}, "sites": [["Sn", "4a", 0, 0, 0], ["Sn", "4b", 0.5, 0.5, 0.5], ["F", "24e", 0.2273, 0, 0]], "relaxed_in": "r²SCAN", "starting_structure": "a calculated one from the Materials Project"}, "values": {"bulk_modulus_GPa": 54.7, "shear_modulus_GPa": 15.4, "young_modulus_GPa": 42.4, "poisson_ratio": 0.37, "elastically_stable": true, "elastic_constants_GPa": {"C11": 127, "C12": 18.6, "C44": 4.2}, "density_g_per_cm3": 3.54, "hydrostatic_bulk_modulus_GPa": 54.7, "bulk_modulus_bounds_GPa": [54.7, 54.7], "shear_modulus_bounds_GPa": [6.7, 24.2], "universal_anisotropy_index": 13, "bulk_over_shear_modulus": 3.54, "young_moduli_along_x_y_z_GPa": [122, 122, 122], "linear_compressibilities_along_x_y_z_per_TPa": [6.09, 6.09, 6.09], "longitudinal_sound_speed_km_per_s": 4.61, "transverse_sound_speed_km_per_s": 2.09, "mean_sound_speed_km_per_s": 2.36, "debye_temperature_K": 256, "minimum_lattice_thermal_conductivity_W_per_m_K": 0.65}, "ground_state": {"method": "r²SCAN", "program": "dft", "energy_above_hull_meV_per_atom": 36, "magnetic_order": "none"}, "notes_on_the_results": {"notes": ["The crystal is so anisotropic that its polycrystal's shear modulus, and what follows from that, is only a rough guide.", "The remaining notes are on the crystal's structure and ground state.", "The crystal lies 36 meV per atom above another structure of this formula, one built by analogy with a form of SnGeF₆, in space group C2/c."]}, "run_times": {"this_property": ["r²SCAN relaxation in a fixed cell for the elastic constants, 3 runs (8 atoms, 5×5×5 k-mesh, 3 steps): 7 to 13 s each on 4 vCPUs (AMD EPYC), summing to 32 s."]}}